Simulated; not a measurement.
{"title": "On amorphous HfO₂ with 6.7 F per nm², one Hf atom takes 2 NMe₂ in exchange for the surface's halide", "sort": "ligand exchange", "process": "A model of a step in thermal atomic layer etching. Materials and reagents are varied systematically, so this pair needn't be a known or workable etch.", "surface": "amorphous HfO₂ with 6.7 F per nm². The reacting atom is one of the top Hf atoms, chosen for its bonds to F. As prepared it has 5 F and 1 O as neighbours, of which 1 F is terminal. But the starting surface here is a rebuilt form that a search found, 0.21 eV below the prepared one in r²SCAN+rVV10, in which the Hf atom has 5 F and 1 O as neighbours. An O and an F beside that atom have traded sites.", "notation": "Each energy is that of its equation's right side less the left, so it's negative where energy is released. What isn't in square brackets is a gas. NMe₂ is dimethylamide.", "series": [{"series": "On fluorides and fluorinated surfaces, a metal atom takes 2 NMe₂ in exchange for the surface's halide", "what_changes": "the surface", "here": "amorphous HfO₂ with 6.7 F per nm²"}, {"series": "On surfaces of HfO₂ that end in a halide, a metal atom takes 2 NMe₂ in exchange for the surface's halide", "what_changes": "the face or the site", "here": "amorphous HfO₂ with 6.7 F per nm²"}, {"series": "On amorphous HfO₂ with 6.7 F per nm², one Hf atom takes 2 of an anionic ligand in exchange for the surface's halide", "what_changes": "the ligand", "here": "NMe₂"}, {"series": "On amorphous HfO₂ with 6.7 F per nm², one Hf atom takes one NMe₂ after another", "what_changes": "their number", "here": 2}], "method": {"slab": "The slab was cut from a glass that the learned potential PET-MAD-S 1.6 quenched from the melt, and that r²SCAN+rVV10 relaxed to zero stress. Its lower part is held, and carries three split water molecules. That potential placed the water, and annealed the slab, and r²SCAN+rVV10 then chose among several forms. The top's F atoms took the places of the hydroxyls from four split water molecules. For this record DFT relaxed all but the 49 held atoms of the slab's 97 (Hf₂₈H₆O₅₅F₈), in a periodic cell of 11.05 by 10.82 Å at 92° (1.19 nm²) that is 32.5 Å high.", "dft": "Plane-wave PAW DFT in our DFT code, with a cutoff of 570 eV (around which the plane waves fade out), the Γ point alone, Gaussian smearing of 0.02 eV and a dipole correction. Each gas is one molecule in a box, at the same cutoff. Structures were converged on r²SCAN+rVV10's own forces, to 0.03 eV/Å unless a doubt says otherwise, by our optimiser, in which a learned potential only chooses the next point. Each energy is then a single point with a search for lower electronic states, magnetic ones included. The values in HSE06-D3(BJ), rev-vdW-DF2, RPBE and ωB97M-V are such single points on r²SCAN+rVV10's structures, and not those methods' own minima or saddles. RPBE has no dispersion term, so can put a state that dispersion binds, as it does a large adsorbed molecule, far too high.", "search": "Each changed surface was searched with the potential PET-MAD-S 1.6, learned from r²SCAN without spin, with D3(BJ) added, in 144 to 528 relaxations from random starts, short hot dynamics, ligands placed anew and hops of anions. Only forms in which every ligand is whole and bonded to the reacting atom, and no other metal atom has moved by over 1.6 Å, were counted. Those counts include a deeper search, from new starts and with more moves of anions, for the surface with 2 NMe₂ on its Hf atom and 2 F fewer and the surface without its Hf atom and 4 F. The vacancy was also searched without the limit on moves, which gained 0.1 eV at most. More starts were then made from these states' forms and their relatives' (with other ligands, or more or fewer, on this slab or a like one), and most were first relaxed and ranked with a second learned potential. Such a start led DFT to the given form of [the starting surface], [the surface with 1 NMe₂ on its Hf atom and 1 F fewer] and [the surface with 2 NMe₂ on its Hf atom and 2 F fewer]. This record's counts and times leave out that ranking, and the starts that weren't kept. Molecules' shapes and spins were searched with the learned potential OrbMol-v2. DFT relaxed the lowest one or few of each, and its own lowest is given. A lower form may exist."}, "known_errors": ["This sort missed our check against the temperatures at which chlorosilanes and TiCl₄ begin to etch fluoride powders, which tests only an order. Over 17 cases, the energy of an atom's whole removal from one flat face in r²SCAN+rVV10 put 28 of 38 like pairs (74%) in the measured order, where the mark was 75% and chance gives 50%. Those cases rest on seven slabs, and no other ligand or sort of surface was tested.", "A search with twice the effort and another seed led DFT to a form of one of the changed surfaces over 0.1 eV lower in 11 of 46 repeated cases (by up to 1.33 eV). Those repeats were made without any deeper search. On halides, slabs with 1.5 to 2.1 times the atoms changed 12 cases' energies by 0.076 eV on average (2.1% of their mean size), and by at most 0.22. VASP, on the same structures and where it found the same total moments, changed 26 cases' energies by 0.035 eV on average (1.3% of their mean size), and by at most 0.18. A finer k-mesh changed 24 cases' energies by 0.007 eV on average (0.2% of their mean size), and by at most 0.08.", "With two or more ligands on the atom, one search alone can miss a far lower form. ", "Molecules and crystals passed our check of the changes between like cases, against measured or tabulated enthalpies, which include the vibrations that these energies lack. r²SCAN+rVV10's mean errors, with their shares of the enthalpies' mean size, were 0.17 eV (5%) for 19 sublimations of halides, 0.10 eV (9%) for 13 gaseous dimers and adducts, 0.31 eV (33%) for 9 gas reactions that each exchange two to four F for Cl (half of it from InF₃ alone) and 0.33 eV (35%) for 4 reactions that form gaseous acetylacetonates. In the first two groups its values mostly lie above the enthalpies. On r²SCAN+rVV10's structures the four shares were 4, 8, 50 and 52% in HSE06-D3(BJ); 11, 10, 39 and 46% in rev-vdW-DF2; 43, 42, 41 and 53% in RPBE; 4, 5, 35 and 24% in ωB97M-V.", "Energies are electronic ones, extrapolated to no smearing, with no zero-point, thermal or entropy terms and no spin–orbit coupling. They hold for this slab and coverage, and the slab's size wasn't varied for this case.", "These are differences between minima. No barrier was calculated, nor any decomposition of the ligands, and each gas is the one written molecule, though some would condense or form larger ones."], "doubts": ["This is one patch of 1.2 nm² of one glass, whose sites differ from each other and from other patches'."], "values": [{"quantity": "energy to take up the last ligand from its acid", "definition": "[the surface with 1 NMe₂ on its Hf atom and 1 F fewer] + HNMe₂ → [the surface with 2 NMe₂ on its Hf atom and 2 F fewer] + HF", "eV": {"r²SCAN+rVV10": 0.92, "HSE06-D3(BJ)": 0.82, "rev-vdW-DF2": 0.91, "RPBE": 1.52, "ωB97M-V": 0.85}, "agreement": "The 4 methods with dispersion agree on the sign, and span 0.10 eV, or 11% of r²SCAN+rVV10's value. RPBE, without dispersion, has the same sign as r²SCAN+rVV10."}, {"quantity": "energy for the atom to leave with its ligands", "definition": "[the surface with 2 NMe₂ on its Hf atom and 2 F fewer] → [the surface without its Hf atom and 4 F] + HfF₂(NMe₂)₂", "eV": {"r²SCAN+rVV10": 5.22, "HSE06-D3(BJ)": 5.06, "rev-vdW-DF2": 4.26, "RPBE": 1.68, "ωB97M-V": 5.48}, "agreement": "The 4 methods with dispersion agree on the sign, and span 1.22 eV, or 23% of r²SCAN+rVV10's value. RPBE, without dispersion, has the same sign as r²SCAN+rVV10."}, {"quantity": "energy for the atom to leave as its plain halide", "definition": "[the starting surface] → [the surface without its Hf atom and 4 F] + HfF₄", "eV": {"r²SCAN+rVV10": 4.53, "HSE06-D3(BJ)": 4.27, "rev-vdW-DF2": 3.63, "RPBE": 1.97, "ωB97M-V": 4.66}, "agreement": "The 4 methods with dispersion agree on the sign, and span 1.03 eV, or 23% of r²SCAN+rVV10's value. RPBE, without dispersion, has the same sign as r²SCAN+rVV10."}, {"quantity": "energy of the whole removal from this site", "definition": "[the starting surface] + 2 HNMe₂ → [the surface without its Hf atom and 4 F] + HfF₂(NMe₂)₂ + 2 HF", "eV": {"r²SCAN+rVV10": 6.78, "HSE06-D3(BJ)": 6.4, "rev-vdW-DF2": 5.79, "RPBE": 4.4, "ωB97M-V": 6.91}, "agreement": "The 4 methods with dispersion agree on the sign, and span 1.12 eV, or 17% of r²SCAN+rVV10's value. RPBE, without dispersion, has the same sign as r²SCAN+rVV10."}, {"quantity": "energy to take up the last ligand from another reagent", "definition": "[the surface with 1 NMe₂ on its Hf atom and 1 F fewer] + Ga(NMe₂)₃ → [the surface with 2 NMe₂ on its Hf atom and 2 F fewer] + GaF(NMe₂)₂", "eV": {"r²SCAN+rVV10": 0.18, "HSE06-D3(BJ)": 0.14, "rev-vdW-DF2": 0.21, "RPBE": 0.61, "ωB97M-V": 0.15}, "agreement": "The 4 methods with dispersion agree on the sign, and span 0.07 eV, or 39% of r²SCAN+rVV10's value. RPBE, without dispersion, has the same sign as r²SCAN+rVV10."}, {"quantity": "energy of the whole removal from this site by that reagent", "definition": "[the starting surface] + 2 Ga(NMe₂)₃ → [the surface without its Hf atom and 4 F] + HfF₂(NMe₂)₂ + 2 GaF(NMe₂)₂", "eV": {"r²SCAN+rVV10": 5.31, "HSE06-D3(BJ)": 5.04, "rev-vdW-DF2": 4.41, "RPBE": 2.58, "ωB97M-V": 5.51}, "agreement": "The 4 methods with dispersion agree on the sign, and span 1.10 eV, or 21% of r²SCAN+rVV10's value. RPBE, without dispersion, has the same sign as r²SCAN+rVV10."}], "notes": ["Around the vacancy, 1 of the surface's own O has changed site. That state's energy includes this, on which the methods can differ much."], "states": {"about": "All of these are r²SCAN+rVV10's, unless a key names another method. An atom's number is its place in the cell, and a bonded neighbour is any atom within about 1.3 times the sum of the covalent radii. A slab's gap and edges are those of the whole thin slab at its k-points, surface states and underside included, so they aren't the material's own. Where a molecule has no bound empty level, its LUMO is a state of its box. The dipole is the whole cell's, and is positive where its positive end is on top. Numbers differ from state to state. Positions are those of the reacting atom, its ligands and their bonded neighbours, or of the atoms around a vacancy, with the vacuum along +z.", "each": [{"state": "the starting surface", "formula": "Hf₂₈H₆O₅₅F₈", "other_starts_relaxed_by_dft_lie_higher_by_eV": [0.21], "bonded_neighbours_Å": {"Hf55": "F97 1.88, F72 2.07, F94 2.12, F96 2.16, F95 2.20, O81 1.94"}, "bonds_that_tie_it_to_the_surface_Å": {"Hf55": [1.94, 2.07, 2.12, 2.16, 2.2]}, "bader_charges_e": {"Hf55": 2.83}, "gap_eV": {"r²SCAN+rVV10": 4.42, "HSE06-D3(BJ)": 5.53}, "band_edges_from_the_vacuum_eV": {"r²SCAN+rVV10": {"highest_filled": -7.47, "lowest_empty": -3.05}, "HSE06-D3(BJ)": {"highest_filled": -8.19, "lowest_empty": -2.66}}, "dipole_e_Å": -0.63, "positions_Å": "Hf55 4.42 5.08 17.03; F72 5.22 3.18 17.17; O81 6.02 6.02 16.47; F94 3.00 6.65 17.15; F95 2.74 3.65 16.98; F96 3.51 5.46 15.11; F97 4.49 5.29 18.90"}, {"state": "the surface with 1 NMe₂ on its Hf atom and 1 F fewer", "formula": "Hf₂₈C₂H₁₂NO₅₅F₇", "other_starts_relaxed_by_dft_lie_higher_by_eV": [0.34, 0.61, 0.65, 0.7], "bonded_neighbours_Å": {"Hf55": "F96 1.90, F72 2.11, F94 2.16, F95 2.20, O81 1.95, N97 2.25"}, "bonds_that_tie_it_to_the_surface_Å": {"Hf55": [1.95, 2.11, 2.16, 2.2]}, "ligands'_bonds_to_metal_atoms_Å": ["NMe₂: N97–Hf55 2.25, N97–Hf84 2.22"], "rise_from_its_starting_place_Å": 0.03, "bader_charges_e": {"Hf55": 2.77, "N97": -1.3, "sum over the ligands": -0.55}, "gap_eV": {"r²SCAN+rVV10": 4.43, "HSE06-D3(BJ)": 5.54}, "dipole_e_Å": -0.32}, {"state": "the surface with 2 NMe₂ on its Hf atom and 2 F fewer", "formula": "Hf₂₈C₄H₁₈N₂O₅₅F₆", "other_starts_relaxed_by_dft_lie_higher_by_eV": [0.22, 0.23, 0.23, 0.33], "bonded_neighbours_Å": {"Hf55": "F95 1.91, F93 2.18, F94 2.21, O80 1.96, N105 2.25, N96 2.29"}, "bonds_that_tie_it_to_the_surface_Å": {"Hf55": [1.96, 2.18, 2.21]}, "ligands'_bonds_to_metal_atoms_Å": ["NMe₂: N96–Hf55 2.29, N96–Hf83 2.21", "NMe₂: N105–Hf55 2.25, N105–Hf73 2.26"], "rise_from_its_starting_place_Å": 0.05, "bader_charges_e": {"Hf55": 2.71, "N96": -1.28, "N105": -1.3, "sum over the ligands": -1.14}, "gap_eV": {"r²SCAN+rVV10": 4.26, "HSE06-D3(BJ)": 5.33}, "band_edges_from_the_vacuum_eV": {"r²SCAN+rVV10": {"highest_filled": -6.45, "lowest_empty": -2.19}, "HSE06-D3(BJ)": {"highest_filled": -7.13, "lowest_empty": -1.79}}, "dipole_e_Å": -0.05, "positions_Å": "Hf55 4.42 5.06 17.08; Hf73 4.81 1.52 15.95; O80 6.01 6.00 16.46; Hf83 1.91 6.93 15.40; F93 3.55 5.51 15.14; F94 2.69 3.69 16.99; F95 4.64 5.38 18.96; N96 2.84 6.69 17.39; C97 3.58 7.94 17.73; C98 1.88 6.41 18.47; H99 4.26 8.22 16.92; H100 4.18 7.80 18.63; H101 2.88 8.76 17.89; H102 1.16 7.23 18.56; H103 2.40 6.31 19.43; H104 1.34 5.49 18.26; N105 5.20 3.02 17.60; C106 4.53 2.40 18.77; C107 6.62 3.23 17.96; H108 3.48 2.19 18.56; H109 4.58 3.06 19.64; H110 5.03 1.46 19.04; H111 7.19 3.57 17.10; H112 6.70 3.96 18.77; H113 7.08 2.29 18.29"}, {"state": "HNMe₂", "formula": "C₂H₇N", "bonded_neighbours_Å": {"H1": "N2 1.01"}, "bader_charges_e": {"H1": 0.34, "N2": -1.03}}, {"state": "HF", "formula": "HF", "bonded_neighbours_Å": {"H1": "F2 0.92"}, "bader_charges_e": {"H1": 0.72, "F2": -0.72}}, {"state": "the surface without its Hf atom and 4 F", "formula": "Hf₂₇H₆O₅₅F₄", "other_starts_relaxed_by_dft_lie_higher_by_eV": [0.21, 0.35, 0.42], "bonded_neighbours_Å": {"F92": "Hf82 1.91", "Hf82": "F92 1.91, O81 1.96, O67 1.99, O76 2.11, O54 2.18", "Hf77": "O23 2.00, O51 2.01, O73 2.07, O76 2.15, O53 2.24, O64 2.26", "Hf72": "O23 1.98, O57 1.99, O51 2.07, O65 2.08, F80 2.23, F75 2.34", "Hf70": "F69 1.89, O55 2.01, O78 2.05, O60 2.07, O66 2.11", "Hf24": "O44 2.00, O64 2.01, O25 2.02, O51 2.08, O10 2.11, O79 2.23", "O79": "Hf48 1.99, Hf38 2.20, Hf24 2.23", "Hf38": "O34 1.99, O29 2.05, O10 2.09, O55 2.13, O79 2.20, O83 2.29, O44 2.34"}, "gap_eV": {"r²SCAN+rVV10": 4.35, "HSE06-D3(BJ)": 5.45}, "dipole_e_Å": -0.44, "positions_Å": "Hf24 4.00 3.95 12.77; Hf38 6.21 5.76 11.69; Hf70 7.59 6.55 15.21; Hf72 4.60 1.57 15.97; Hf77 2.01 3.12 15.26; O79 4.14 6.14 12.36; Hf82 1.89 7.03 15.51; F92 3.17 6.84 16.91"}, {"state": "HfF₂(NMe₂)₂", "formula": "HfC₄H₁₂N₂F₂", "bonded_neighbours_Å": {"Hf1": "F2 1.91, F3 1.92, N4 2.00, N13 2.01"}, "bader_charges_e": {"Hf1": 2.56, "F2": -0.73, "F3": -0.73, "N4": -1.28, "N13": -1.28}, "homo_lumo_gap_eV": {"r²SCAN+rVV10": 4.89, "HSE06-D3(BJ)": 5.42}, "positions_Å": "Hf1 9.34 9.33 9.29; F2 8.39 10.34 10.62; F3 10.22 10.46 8.01; N4 8.12 8.03 8.38; C5 8.61 7.43 7.15; C6 6.78 7.60 8.72; H7 7.97 7.67 6.29; H8 8.66 6.34 7.23; H9 9.62 7.79 6.92; H10 6.06 7.84 7.93; H11 6.45 8.08 9.64; H12 6.74 6.51 8.88; N13 10.76 8.22 10.18; C14 11.80 9.01 10.81; C15 10.96 6.80 10.31; H16 11.62 10.08 10.68; H17 12.79 8.80 10.36; H18 11.87 8.81 11.88; H19 10.99 6.50 11.37; H20 11.92 6.49 9.86; H21 10.16 6.25 9.82"}, {"state": "HfF₄", "formula": "HfF₄", "bonded_neighbours_Å": {"Hf1": "F5 1.89, F2 1.89, F4 1.89, F3 1.89"}, "bader_charges_e": {"Hf1": 2.78, "F5": -0.69}}, {"state": "Ga(NMe₂)₃", "formula": "GaC₆H₁₈N₃", "bonded_neighbours_Å": {"Ga1": "N11 1.81, N20 1.81, N2 1.81"}, "bader_charges_e": {"Ga1": 1.65, "N20": -1.27}}, {"state": "GaF(NMe₂)₂", "formula": "GaC₄H₁₂N₂F", "bonded_neighbours_Å": {"Ga1": "F2 1.76, N3 1.79, N12 1.79"}, "bader_charges_e": {"Ga1": 1.75, "F2": -0.75, "N12": -1.28}}]}, "run_times": ["r²SCAN+rVV10 relaxation in our DFT code, with the learned potential PET-MAD choosing the steps, 22 runs (92 to 113 atoms): 44 to 167 s each on 16 vCPUs (AMD EPYC, AMD EPYC 9755, Intel Xeon, Intel Xeon 6975P-C).", "r²SCAN+rVV10 single point in our DFT code, with a search for lower electronic states, 22 runs (92 to 113 atoms): 86 to 428 s each on 16 vCPUs (AMD EPYC, AMD EPYC 9755, Intel Xeon).", "search for low forms with the learned potential PET-MAD and D3(BJ), 6 runs (92 to 113 atoms): 970 to 3,118 s each on 16 vCPUs (AMD EPYC, Intel Xeon).", "search for low forms with the learned potential PET-MAD and D3(BJ), 2 runs (92 to 97 atoms): 1,340 to 1,864 s each on 32 vCPUs (AMD EPYC, Intel Xeon).", "rev-vdW-DF2 single point in our DFT code, with a search for lower electronic states, 5 runs (92 to 113 atoms): 72 to 148 s each on 16 vCPUs (AMD EPYC, AMD EPYC 9755, Intel Xeon 6975P-C).", "RPBE single point in our DFT code, with a search for lower electronic states, 5 runs (92 to 113 atoms): 41 to 128 s each on 16 vCPUs (AMD EPYC, AMD EPYC 9755, Intel Xeon 6975P-C).", "HSE06-D3(BJ) single point in our DFT code, with a search for lower electronic states, 3 runs (97 to 113 atoms): 20 to 26 s each on one H100.", "ωB97M-V single point in our DFT code, with a search for lower electronic states, 3 runs (97 to 113 atoms): 52 to 62 s each on one H100.", "search for a molecule's low forms with the learned potential OrbMol-v2, 6 runs (2 to 28 atoms): 16 to 105 s each on 8 vCPUs (AMD EPYC, Intel Xeon).", "r²SCAN+rVV10 relaxation of a molecule in our DFT code, with the learned potential OrbMol-v2 choosing the steps, 6 runs (2 to 28 atoms): 12 to 103 s each on 16 vCPUs (AMD EPYC).", "r²SCAN+rVV10 single point of a molecule in our DFT code, with a search for lower electronic states, 3 runs (2 to 10 atoms): 32 to 57 s each on 8 vCPUs (AMD EPYC).", "rev-vdW-DF2 single point of a molecule in our DFT code, with a search for lower electronic states, 3 runs (2 to 10 atoms): 18 to 26 s each on 8 vCPUs (AMD EPYC).", "RPBE single point of a molecule in our DFT code, with a search for lower electronic states, 3 runs (2 to 10 atoms): 9 to 13 s each on 8 vCPUs (AMD EPYC).", "HSE06-D3(BJ) single point of a molecule in our DFT code, with a search for lower electronic states, 2 runs (2 to 10 atoms): 19 to 29 s each on 8 vCPUs (AMD EPYC).", "ωB97M-V single point of a molecule in our DFT code, with a search for lower electronic states, 2 runs (2 to 10 atoms): 66 to 83 s each on 8 vCPUs (AMD EPYC).", "HSE06-D3(BJ) single point in our DFT code, with a search for lower electronic states (92 atoms): 20 s on one H200.", "ωB97M-V single point in our DFT code, with a search for lower electronic states (92 atoms): 46 s on one H200.", "r²SCAN+rVV10 single point of a molecule in our DFT code, with a search for lower electronic states, 3 runs (20 to 28 atoms): 36 to 92 s each on 16 vCPUs (AMD EPYC).", "rev-vdW-DF2 single point of a molecule in our DFT code, with a search for lower electronic states, 3 runs (20 to 28 atoms): 24 to 84 s each on 16 vCPUs (AMD EPYC, Intel Xeon).", "RPBE single point of a molecule in our DFT code, with a search for lower electronic states, 3 runs (20 to 28 atoms): 15 to 26 s each on 16 vCPUs (AMD EPYC, Intel Xeon).", "HSE06-D3(BJ) single point of a molecule in our DFT code, with a search for lower electronic states, 4 runs (5 to 28 atoms): 11 to 22 s each on one H200.", "ωB97M-V single point of a molecule in our DFT code, with a search for lower electronic states, 3 runs (20 to 28 atoms): 17 to 38 s each on one H200.", "ωB97M-V single point of a molecule in our DFT code, with a search for lower electronic states (5 atoms): 17 s on one H100.", "HSE06-D3(BJ) single point in our DFT code, with a search for lower electronic states (92 atoms): 822 s on 16 vCPUs (AMD EPYC 9755).", "ωB97M-V single point in our DFT code, with a search for lower electronic states (92 atoms): 2,588 s on 16 vCPUs (AMD EPYC)."]}